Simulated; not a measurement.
{"formula": "MgZrIr4Zn2", "space_group": "P4/mmm", "property": "electric field gradients and quadrupole couplings", "method": {"name": "r²SCAN", "program": "dft", "known_error": "These runs use's own PAW data, which differ from the ground state's."}, "notes": ["The gradients are for atoms at rest. Vzz is the tensor's principal value of largest size. A coupling is the size of eQVzz/h, for the isotope's tabulated quadrupole moment Q (Stone, IAEA, INDC(NDS)-0833, 2021). A site's number counts its element's sites in the structure's order.", "Spin–orbit coupling is left out, which can move the gradients at and beside Ir. In our tests it moved some heavy elements' by next to nothing, and Bi's in Bi₂Se₃ by over half."], "caution": "Some of these results are doubtful; see the notes after them.", "values": {"sites": {"Mg": {"Vzz_1e21_V_per_m2": 0.15, "asymmetry": 0.0, "isotope": "25Mg", "quadrupole_coupling_size_MHz": 0.698, "highest_NQR_line_MHz": 0.209}, "Zr": {"Vzz_1e21_V_per_m2": -0.22, "asymmetry": 0.0, "isotope": "91Zr", "quadrupole_coupling_size_MHz": 0.922, "highest_NQR_line_MHz": 0.277}, "Ir": {"Vzz_1e21_V_per_m2": -2.45, "asymmetry": 0.0, "Vzz_axis": "at right angles to c", "isotope": "191Ir", "quadrupole_coupling_size_MHz": 48.4, "highest_NQR_line_MHz": 24.2}, "Zn1": {"Vzz_1e21_V_per_m2": -0.05, "asymmetry": 0.0, "isotope": "67Zn", "quadrupole_coupling_size_MHz": 0.158, "highest_NQR_line_MHz": 0.047}, "Zn2": {"Vzz_1e21_V_per_m2": 0.31, "asymmetry": 0.0, "isotope": "67Zn", "quadrupole_coupling_size_MHz": 0.903, "highest_NQR_line_MHz": 0.271}}}, "structure": {"cell": {"a": 4.377, "c": 6.197}, "sites": [["Mg", "1a", 0, 0, 0], ["Zr", "1d", 0.5, 0.5, 0.5], ["Ir", "4i", 0, 0.5, 0.2411], ["Zn", "1b", 0, 0, 0.5], ["Zn", "1c", 0.5, 0.5, 0]], "relaxed_in": "r²SCAN", "starting_structure": "a calculated one from the Open Quantum Materials Database"}, "ground_state": {"method": "r²SCAN", "program": "dft", "energy_above_hull_meV_per_atom": 65, "magnetic_order": "none"}, "notes_on_the_results": {"notes": ["At Ir, a coarser mesh of k-points changes the gradient by 8%.", "Among the atoms of Ir, Vzz lies along 2 different directions.", "By Löwdin's projections in the DFT code, Ir's d orbitals hold 8.34 electrons, and dxy + dx²−y² − (dxz + dyz)/2 − dz² is −0.09, with z along the axis of Vzz. These counts move charge from anions to cations, so they compare only between sites with like neighbours, and to about 0.03 electron. A positive imbalance makes Vzz more positive, but uneven p orbitals, which aren't counted, often outweigh it.", "The gradient at Ir is less sure than the known error says.", "At Mg, Zr, Zn1 and Zn2, a coarser mesh of k-points may change the gradient by up to a quarter, or by 0.04 × 10²¹ V/m² where it is small."]}, "run_times": {"this_property": ["r²SCAN single point with electric field gradients (8 atoms, 3,380 k-points): 81 s on 4 vCPUs (Intel Xeon).", "r²SCAN single point with electric field gradients on a coarser k-mesh as a check (8 atoms, 1,694 k-points): 18 s on 4 vCPUs (Intel Xeon).", "r²SCAN single point (8 atoms, 720 k-points): 28 s on 4 vCPUs (Intel Xeon).", "Together these used 8.5 vCPU-minutes."]}}